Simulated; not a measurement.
{"material": "amorphous As₃₈Ge₂₉Se₃₃", "family": "infrared chalcogenide glasses", "design": {"base": "As", "second": "Ge", "second_percent": 29, "third": "Se", "third_percent": 33, "fourth": null, "fourth_percent": 0}, "nominal_atomic_percent": {"As": 38.0, "Ge": 29.0, "Se": 33.0}, "method": "One cell of this glass, which learned potentials quenched from the melt and DFT then relaxed. One cell's values scatter about the glass's. The melts were cooled under a load, which was chosen to bring six trial glasses near their measured densities. So fast a quench leaves more disorder than a real glass has, and the composition may really crystallise or unmix. VASP then calculated the cells in r²SCAN+rVV10 at one k-point, without spin. A cell counts as relaxed if no force is over 0.15 eV/Å. A learned potential proposes how the ions follow a strain or a field, and directions in which it slides are pinned. That can leave one cell's modulus a fifth too high. The moduli are Voigt's averages, an upper bound. Neighbours are counted within 0.4 Å of the sum of their covalent radii but not across four-membered rings, and their means are over the atoms. The mean bond length averages each kind of bond's median. The formation energy is from the elements' crystals and molecules, whose runs had their own cutoff and k-meshes, with no correction. The electrons' responses are plain r²SCAN's. The spectrum is of independent electrons on a finer mesh, with the empty bands raised by HSE06's shift. Tauc's line is fitted where α is 100,000 to 400,000 per cm. The index is at 1550 nm, from that spectrum alone. The index leaves out the defects' absorption, below the Tauc gap or under 0.25 eV in r²SCAN. A nearly gapless cell's index can be a fifth from the others'.", "check_against_measurements": {"summary": "Against measurements on chalcogenide films and glasses, this method's mean error, and its root-mean-square error in a change, were: density 3% low and 4% (32 cases, and 1 with no value); Young's modulus 14% low and 20% (32 cases); index 7% high and 11% (18 cases); dielectric constant κ 4% high and 24% (8 cases, and 2 with no value); Tauc gap 22% low and 29% (27 cases). Over amorphous materials of all sorts, they were 1% high and 2% for 50 bond lengths, and 1% high and 13% for 53 coordination numbers. Between like materials the Tauc gap did no better than predicting no change. There were too few cases to judge dielectric constant κ. No formation energy or thermal conductivity was compared.", "properties": {"density": {"bar": "met", "least_change_taken_as_resolved": "10%"}, "Young's modulus": {"bar": "missed, with an error in a change of 20%, against a bar of 13% and 44% for predicting no change", "least_change_taken_as_resolved": "22%"}, "refractive index": {"bar": "missed, with an error in a change of 11%, against a bar of 3.5% and 22% for predicting no change", "least_change_taken_as_resolved": "13%"}, "mean bond length": {"bar": "missed, with an error in a change of 2.7% among films, against a bar of 2% and 22% for predicting no change", "least_change_taken_as_resolved": "4%"}, "mean coordination number": {"bar": "missed, with an error in a change of 13% (15% among films), against a bar of 10% and 69% for predicting no change", "least_change_taken_as_resolved": "17%"}}, "failed": {"Tauc gap, between like materials": "an error in a change of 29%, against a bar of 9% and 24% for predicting no change"}}, "atoms_in_the_cell": {"As": 38, "Ge": 29, "Se": 33}, "density_g_per_cm3": 4.747, "youngs_modulus_gpa": 34.879, "mean_coordination": 2.96, "mean_bond_length_angstrom": 2.458, "formation_energy_ev_per_atom": -0.026, "static_dielectric_constant": 15.496, "refractive_index": 3.626, "tauc_gap_ev": 0.842, "bulk_modulus_gpa": 26.127, "shear_modulus_gpa": 13.651, "electronic_dielectric_constant": 11.244, "hse06_gap_between_levels_at_gamma_ev": 0.921, "failures": [], "structure_from_the_learned_potential": {"cubic_cell_side_angstrom": 13.816, "positions_angstrom": {"As": [[1.774, 10.553, 8.104], [10.303, 10.9, 4.28], [6.614, 8.396, 0.522], [0.521, 9.494, 0.773], [5.375, 1.633, 4.912], [6.534, 7.446, 9.234], [13.344, 11.626, 7.729], [4.919, 9.343, 9.439], [0.219, 6.499, 3.623], [10.759, 12.685, 12.555], [3.395, 2.745, 10.852], [13.288, 13.078, 5.702], [7.744, 12.879, 11.309], [10.83, 12.949, 5.584], [7.155, 9.473, 3.084], [3.007, 6.954, 5.79], [11.922, 9.033, 4.621], [5.392, 13.233, 11.836], [5.308, 2.975, 0.426], [2.501, 6.536, 8.155], [1.282, 7.659, 11.18], [2.152, 0.814, 13.675], [2.694, 12.858, 8.36], [10.496, 7.125, 5.135], [12.786, 6.938, 11.734], [4.765, 8.61, 6.356], [8.741, 0.079, 13.336], [5.353, 9.849, 11.811], [12.997, 5.907, 1.468], [0.745, 4.59, 13.781], [3.828, 4.731, 5.033], [10.459, 8.766, 1.352], [8.056, 10.519, 5.098], [2.328, 8.46, 13.275], [6.763, 7.163, 6.765], [11.644, 8.494, 10.216], [2.988, 10.614, 12.266], [4.234, 0.813, 1.094]], "Ge": [[1.383, 10.017, 10.492], [4.388, 11.898, 3.585], [8.849, 8.141, 13.395], [3.448, 1.465, 3.327], [8.807, 3.015, 7.27], [12.106, 9.571, 7.056], [8.158, 1.074, 9.802], [0.689, 12.117, 3.673], [12.483, 7.989, 0.168], [5.468, 1.923, 11.958], [1.487, 8.486, 2.811], [2.099, 4.925, 3.29], [12.023, 3.938, 8.006], [4.378, 2.46, 8.598], [4.676, 5.831, 9.076], [6.912, 3.217, 3.681], [4.948, 12.735, 9.406], [13.36, 13.341, 10.339], [1.333, 4.35, 7.909], [4.925, 9.475, 4.062], [10.047, 12.3, 2.24], [9.317, 7.466, 10.347], [0.664, 2.354, 0.97], [7.319, 6.997, 2.514], [1.266, 12.319, 0.956], [8.752, 8.528, 6.253], [10.722, 0.514, 9.372], [9.826, 6.816, 2.753], [12.333, 0.76, 12.341]], "Se": [[13.663, 3.837, 9.733], [6.037, 0.691, 8.174], [2.709, 13.306, 4.676], [9.33, 6.06, 12.382], [9.875, 9.887, 7.93], [5.607, 5.271, 3.355], [1.192, 2.606, 3.401], [11.188, 1.812, 7.255], [4.154, 4.995, 11.248], [12.257, 1.666, 0.807], [5.474, 7.514, 12.396], [13.244, 11.081, 11.369], [8.019, 12.124, 1.04], [6.345, 11.03, 8.499], [6.261, 13.471, 3.85], [5.755, 4.184, 7.737], [10.902, 2.254, 11.115], [9.968, 5.052, 8.237], [11.003, 4.792, 2.072], [13.46, 4.633, 6.237], [7.372, 2.968, 11.033], [12.875, 7.678, 8.297], [1.952, 13.709, 10.45], [7.493, 2.631, 1.429], [3.837, 8.007, 2.512], [8.91, 9.598, 11.562], [11.784, 11.797, 0.732], [1.475, 10.0, 4.64], [2.781, 5.182, 0.98], [3.602, 11.514, 1.378], [8.882, 3.818, 4.812], [10.334, 0.441, 3.597], [2.456, 2.341, 7.156]]}}, "structure_relaxed_by_dft": {"cubic_cell_side_angstrom": 13.828, "positions_angstrom": {"As": [[1.778, 10.546, 8.226], [10.322, 10.855, 4.28], [6.771, 8.423, 0.453], [0.404, 9.505, 0.81], [5.263, 1.908, 4.926], [6.381, 7.539, 9.288], [13.312, 11.56, 7.815], [4.711, 9.442, 9.443], [0.21, 6.442, 3.58], [10.776, 12.681, 12.628], [3.363, 2.779, 10.88], [13.381, 12.983, 5.795], [7.84, 12.93, 11.363], [10.91, 12.848, 5.673], [7.171, 9.462, 3.064], [2.907, 6.938, 5.89], [11.914, 8.948, 4.64], [5.471, 13.241, 11.878], [5.279, 3.168, 0.427], [2.383, 6.479, 8.248], [1.194, 7.71, 11.215], [2.373, 0.762, 13.644], [2.7, 12.869, 8.447], [10.422, 7.091, 5.132], [12.747, 6.874, 11.745], [4.675, 8.658, 6.369], [8.819, 0.184, 13.394], [5.296, 9.864, 11.84], [13.011, 5.815, 1.445], [0.811, 4.534, 13.745], [3.495, 4.665, 5.267], [10.483, 8.735, 1.264], [8.061, 10.485, 5.098], [2.226, 8.424, 13.362], [6.649, 7.201, 6.805], [11.559, 8.39, 10.179], [2.901, 10.583, 12.362], [4.401, 0.965, 1.134]], "Ge": [[1.215, 10.081, 10.583], [4.561, 11.979, 3.59], [8.964, 8.045, 13.265], [3.441, 1.489, 3.306], [8.765, 2.989, 7.158], [12.174, 9.478, 7.067], [8.13, 1.148, 9.857], [0.424, 11.964, 3.583], [12.5, 7.903, 0.161], [5.448, 1.975, 12.018], [1.402, 8.498, 2.842], [2.153, 4.944, 3.313], [12.023, 3.836, 7.923], [4.378, 2.468, 8.657], [4.579, 5.854, 9.141], [6.824, 3.46, 3.642], [4.983, 12.791, 9.44], [13.479, 13.5, 10.236], [1.345, 4.217, 7.895], [4.919, 9.493, 4.058], [10.169, 12.358, 2.296], [9.282, 7.259, 10.15], [0.754, 2.262, 0.902], [7.361, 6.988, 2.406], [2.074, 12.077, 0.634], [8.727, 8.512, 6.33], [10.605, 0.495, 9.345], [9.813, 6.836, 2.709], [12.288, 0.804, 12.26]], "Se": [[13.59, 3.745, 9.699], [6.068, 0.743, 8.208], [2.654, 13.235, 4.407], [9.464, 5.948, 12.329], [9.948, 9.876, 7.942], [5.71, 5.602, 3.492], [1.196, 2.61, 3.324], [11.098, 1.725, 7.193], [4.136, 5.02, 11.326], [12.275, 1.874, 0.624], [5.416, 7.54, 12.483], [13.178, 11.28, 11.363], [8.133, 12.21, 1.097], [6.302, 11.015, 8.562], [6.289, 13.607, 4.166], [5.635, 4.248, 7.721], [10.795, 2.273, 11.037], [9.989, 4.973, 8.168], [10.979, 4.782, 2.143], [13.525, 4.44, 6.179], [7.337, 3.052, 11.075], [12.928, 7.563, 8.261], [2.084, 13.666, 10.607], [7.46, 2.769, 1.432], [3.751, 8.172, 2.44], [8.894, 9.478, 11.412], [11.964, 12.034, 0.809], [1.339, 9.979, 4.698], [2.756, 5.322, 0.975], [4.447, 11.67, 1.234], [8.863, 3.872, 4.769], [10.425, 0.423, 3.747], [2.405, 2.084, 7.361]]}}, "run_times": ["melt and quench on a learned NEP in LAMMPS, and an anneal on PET-MAD-S 1.6, 6 runs (100 atoms): 1,548 to 1,583 s each on 4 vCPUs (AMD EPYC).", "r²SCAN+rVV10 relaxation in VASP, 6 runs (100 atoms): 282 to 764 s each on 16 vCPUs (AMD EPYC, Intel Xeon).", "r²SCAN response to a field in VASP, 3 runs (100 atoms): 1,704 to 2,268 s each on 16 vCPUs (AMD EPYC).", "r²SCAN+rVV10 force constants in VASP, 3 runs (100 atoms): 320 to 693 s each on 16 vCPUs (AMD EPYC, Intel Xeon).", "r²SCAN+rVV10 elastic constants in VASP, 6 runs (100 atoms): 573 to 959 s each on 16 vCPUs (AMD EPYC, Intel Xeon).", "HSE06 levels in VASP, 4 runs (100 atoms): 119 to 212 s each on 16 vCPUs (AMD EPYC, Intel Xeon).", "r²SCAN optical spectrum in VASP, 4 runs (100 atoms): 332 to 698 s each on 16 vCPUs (AMD EPYC, Intel Xeon).", "r²SCAN response to a field in VASP, with no result: 80 s on 16 vCPUs (AMD EPYC)."]}